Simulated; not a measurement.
{"subject": "In₂O₃ with Lu on 6.25% of the In sites (1.9×10²¹ cm⁻³)", "series": ["Dopants on 6.25% of the In sites of In₂O₃ (1.9×10²¹ cm⁻³)", "Lu on In in In₂O₃"], "host": {"name": "In₂O₃", "space_group": "Ia-3", "conventional_vectors_ang": {"a": [0.0, 0.0, -10.157], "b": [0.0, 10.157, 0.0], "c": [10.157, 0.0, 0.0]}, "about": "Its lattice was relaxed beforehand in our DFT code, with r²SCAN.", "conduction_edge_at": "Γ", "valence_edge_at": "0.19 of the way from Γ to H"}, "cell": {"about": "One neutral dopant in a periodic cell with the undoped lattice, so the dopants form an ordered array, all of them substitutional, with no pairs, clusters or compensating defects. It doesn't show whether so much can be dissolved, or how much of it would be active in a real sample. In particular, one neutral dopant can't form a negative DX centre by taking another's electron.", "formula": "In15O24Lu", "nearest_dopants_apart_ang": 8.8, "vectors_ang": [[-5.078, 5.078, 5.078], [5.078, -5.078, 5.078], [5.078, 5.078, -5.078]]}, "structure": {"method": "r²SCAN in VASP 6.6.1 (our patched build), on a k-mesh of 3×3×3, through Γ, with our own optimiser. PBEsol first relaxed 12 starts with no symmetry in a cell of 80 atoms: the dopant on each of the 2 distinct sites, and on the best one or two, with its neighbours moved out or in, with a bond broken in either of two ways, and shaken. r²SCAN then relaxed the lowest few there, each with the symmetry that it nearly had, and the best once more with no symmetry and a bond stretched. The lowest, and up to three others that might be lower at this concentration, were then relaxed in this cell. A form with less symmetry is taken only if it's lower by about 0.03 eV. In r²SCAN, a dopant whose valence differs from the replaced atom's began with a moment, and unless one is given lost it, or was lower without it. A hybrid's own relaxation, which wasn't run, might trap a carrier that this leaves free.", "site": "In 24d, beside 6 O", "point_group": "2", "keeps_the_site's_symmetry": true, "dopant's_move_ang": 0.01, "bonds_ang": ["O 2.153", "O 2.153", "O 2.198", "O 2.198", "O 2.253", "O 2.253"], "the_replaced_atom's_bonds_ang": ["O 2.135", "O 2.135", "O 2.205", "O 2.205", "O 2.228", "O 2.228"], "atoms_near_the_dopant_ang": ["Lu 0.000 0.000 0.000", "O -1.564 -0.970 -1.118", "O -1.564 0.970 1.118", "O 0.767 -1.338 1.566", "O 0.767 1.338 -1.566", "O 1.226 -1.449 -1.213", "O 1.226 1.449 1.213", "In 2.195 0.004 2.544", "In 2.195 -0.004 -2.544", "In 2.197 2.547 -0.342", "In 2.197 -2.547 0.342", "In -0.353 2.200 2.545", "In -0.353 -2.200 -2.545", "O 3.527 0.969 -1.115", "O 3.527 -0.969 1.115", "In -2.896 -0.008 -2.541", "In -2.896 0.008 2.541", "In -0.344 2.882 -2.541", "In -0.344 -2.882 2.541", "In -2.894 2.539 0.347", "In -2.894 -2.539 -0.347", "O -1.462 -1.340 3.503", "O -1.462 1.340 -3.503", "O 0.850 -0.967 -3.964", "O 0.850 0.967 3.964"], "other_forms": [{"energy_over_it_eV": 0.08, "site": "In 8b, beside 6 O", "point_group": "-3", "keeps_the_site's_symmetry": true, "dopant's_move_ang": 0.0, "bonds_ang": ["O 2.200", "O 2.200", "O 2.200", "O 2.200", "O 2.200", "O 2.200"]}], "notes": ["Another site or form lies close, and the other methods might prefer it."]}, "lattice_strain": {"method": "r²SCAN in VASP 6.6.1 (our patched build): the doped cell's stress, less the undoped cell's and corrected for the plane waves' cutoff and the forces left on its atoms, over the host's stiffness. This is the strain that would free the cell, to first order, averaged over the dopant's orientations. It includes the free carriers' own effect. The bands below are at the undoped lattice, and the gap's further change is the undoped host's under this strain, in r²SCAN.", "known_error": "Against measured lattices, for 17 dopants in Si, Ge, diamond, GaAs, GaSb and two oxides, the median error in the strain over the dopants' density was 0.25 Å³, or 9%, with every sign right, which passed our check. In those oxides, Nb's in SrTiO₃ was 1% too large, and Sn's in In₂O₃ 37% too small. It has no layered host.", "mean_linear_strain_percent": 0.081, "linear_strain_over_the_dopants'_density_ang3": 0.43, "gap's_further_change_eV": -0.014}, "bands": {"method": "Each method is a self-consistent run in VASP 6.6.1 (our patched build) on the structure above, with a Gaussian smearing of 0.08 eV and no spin–orbit coupling. Our own script unfolds its orbitals by projecting them on the host's Bloch states. A doped cell's band edge is where most of the weight of the host's edge state has gone, so the dopant's own states may lie in the gap beyond it. Where the dopant splits degenerate states, an edge or valley is the mean of those that fold onto one k-point of the cell. Changes are from the same cell with no dopant, and an edge's own shift is against the mean potential at the cores of the host's atoms beyond the dopant's neighbours. A share on an atom is that of the weight within all the atoms' spheres. Carriers count as free where over half of their orbital (or 35%, if that gives a whole number of them) lies on the host's few states nearest the edge, or nearly all on its nearest dozen, and the edge itself holds some. Two filled orbitals that share one such state evenly count as one. The plane waves reach 430 eV, with the PAW files In_d_GW, Lu_3 and O_GW.", "known_error": "For 11 isovalent dopants in tetrahedral hosts and In₂O₃, HSE06's change of gap, with the lattice free, always had the measured sign, and a median error of 0.02 eV, or 18% (15 to 34% in the meta-GGAs). It missed our check on the differences between one host's dopants. In our tests on F in ZnO and Al in Si, a cutoff of 620 eV with finer grids moved the meta-GGAs' change of gap, Fermi level and mass by at most 1%. For Al in 54 atoms of Si, a finer k-mesh moved HSE06's by 3%, 1% and under 1%. The array's shape matters. For 147 dopants in two shapes of cell, scaled to one concentration, r²SCAN's change of gap differed by a median of 0.012 eV (28% of it), and for one in ten by over 0.04 eV, or more than its own size. ", "HSE06, a screened hybrid": {"k_mesh": "2×2×2, shifted off Γ", "spin": "It was run without spin.", "outcome": "It gives no free carriers.", "undoped_gap_eV": 2.587, "gap_change_eV": 0.194, "conduction_edge": {"shift_eV": 0.173, "weight_kept_percent": 97, "on_the_dopant_percent": 2.0}, "valence_edge": {"shift_eV": -0.021, "weight_kept_percent": 94, "on_the_dopant_percent": 0.2, "split_between": [{"shift_eV": -0.096, "weight_percent": 10}, {"shift_eV": -0.008, "weight_percent": 82}]}, "gap_between_the_cell's_filled_and_empty_bands_at_the_k_points_run_eV": 2.752, "conduction_band_at_the_level_that_one_electron_for_each_dopant_would_reach": {"slope_over_the_undoped_band's": 0.99, "with_only_the_seven_nearest_put_down_to_the_array": 0.99, "with_the_array's_own_slowing": 0.97, "weight_kept_percent": 97, "on_the_dopant_percent": 1.4, "mostly_in_its_shell": "s", "on_the_replaced_atom_when_undoped_percent": 3.2}}, "r²SCAN, a meta-GGA": {"k_mesh": "5×5×5, through Γ", "spin": "It was run without spin.", "outcome": "It gives no free carriers.", "undoped_gap_eV": 1.647, "gap_change_eV": 0.197, "conduction_edge": {"shift_eV": 0.173, "weight_kept_percent": 97, "on_the_dopant_percent": 1.9}, "valence_edge": {"shift_eV": -0.024, "weight_kept_percent": 94, "on_the_dopant_percent": 0.2, "split_between": [{"shift_eV": -0.091, "weight_percent": 11}, {"shift_eV": -0.01, "weight_percent": 82}]}, "gap_between_the_cell's_filled_and_empty_bands_at_the_k_points_run_eV": 1.816, "conduction_band_at_the_level_that_one_electron_for_each_dopant_would_reach": {"slope_over_the_undoped_band's": 0.99, "with_only_the_seven_nearest_put_down_to_the_array": 0.99, "with_the_array's_own_slowing": 0.97, "weight_kept_percent": 97, "on_the_dopant_percent": 1.3, "mostly_in_its_shell": "s", "on_the_replaced_atom_when_undoped_percent": 3.4}}, "TASK, a meta-GGA made for band gaps": {"k_mesh": "5×5×5, through Γ", "spin": "It was run without spin.", "outcome": "It gives no free carriers.", "undoped_gap_eV": 2.665, "gap_change_eV": 0.203, "conduction_edge": {"shift_eV": 0.179, "weight_kept_percent": 97, "on_the_dopant_percent": 1.7}, "valence_edge": {"shift_eV": -0.024, "weight_kept_percent": 94, "on_the_dopant_percent": 0.2, "split_between": [{"shift_eV": -0.093, "weight_percent": 11}, {"shift_eV": -0.01, "weight_percent": 82}]}, "gap_between_the_cell's_filled_and_empty_bands_at_the_k_points_run_eV": 2.841, "conduction_band_at_the_level_that_one_electron_for_each_dopant_would_reach": {"slope_over_the_undoped_band's": 0.99, "with_only_the_seven_nearest_put_down_to_the_array": 0.99, "with_the_array's_own_slowing": 0.96, "weight_kept_percent": 96, "on_the_dopant_percent": 1.2, "mostly_in_its_shell": "s", "on_the_replaced_atom_when_undoped_percent": 3.3}}, "LAK, a meta-GGA made for gaps and bonding": {"k_mesh": "5×5×5, through Γ", "spin": "It was run without spin.", "outcome": "It gives no free carriers.", "undoped_gap_eV": 1.915, "gap_change_eV": 0.188, "conduction_edge": {"shift_eV": 0.165, "weight_kept_percent": 97, "on_the_dopant_percent": 2.0}, "valence_edge": {"shift_eV": -0.023, "weight_kept_percent": 94, "on_the_dopant_percent": 0.2, "split_between": [{"shift_eV": -0.088, "weight_percent": 11}, {"shift_eV": -0.01, "weight_percent": 82}]}, "gap_between_the_cell's_filled_and_empty_bands_at_the_k_points_run_eV": 2.077, "conduction_band_at_the_level_that_one_electron_for_each_dopant_would_reach": {"slope_over_the_undoped_band's": 0.99, "with_only_the_seven_nearest_put_down_to_the_array": 0.99, "with_the_array's_own_slowing": 0.97, "weight_kept_percent": 97, "on_the_dopant_percent": 1.4, "mostly_in_its_shell": "s", "on_the_replaced_atom_when_undoped_percent": 3.4}}, "agreement": "The methods agree on the number of free carriers. At the undoped lattice the gap widens in HSE06, r²SCAN, TASK and LAK."}, "run_times": ["PBEsol relaxation of a doped cell in VASP, 12 runs (80 atoms): 392 to 1,135 s each on 8 vCPUs (AMD EPYC, Intel Xeon).", "r²SCAN relaxation of a doped cell in VASP, 3 runs (80 atoms): 1,138 to 4,070 s each on 32 vCPUs (Intel Xeon).", "r²SCAN relaxation of a doped cell in VASP, 2 runs (40 atoms): 544 to 786 s each on 16 vCPUs (AMD EPYC).", "r²SCAN stress of the doped cell in VASP (40 atoms): 1,243 s on 32 vCPUs (AMD EPYC).", "r²SCAN stress of the undoped cell in VASP (40 atoms): 1,062 s on 16 vCPUs (AMD EPYC).", "r²SCAN bands of the doped cell in VASP (40 atoms): 2,404 s on 32 vCPUs (Intel Xeon).", "r²SCAN bands of the undoped cell in VASP (40 atoms): 1,130 s on 16 vCPUs (AMD EPYC).", "TASK bands of the doped cell in VASP (40 atoms): 1,257 s on 32 vCPUs (Intel Xeon).", "TASK bands of the undoped cell in VASP (40 atoms): 788 s on 16 vCPUs (AMD EPYC).", "LAK bands of the doped cell in VASP (40 atoms): 1,740 s on 32 vCPUs (AMD EPYC).", "LAK bands of the undoped cell in VASP (40 atoms): 787 s on 16 vCPUs (AMD EPYC).", "HSE06 bands of the doped cell in VASP (40 atoms): 2,118 s on 32 vCPUs (AMD EPYC).", "HSE06 bands of the undoped cell in VASP (40 atoms): 1,181 s on 32 vCPUs (AMD EPYC)."]}